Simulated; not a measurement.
{"formula": "K(NH3)2NH2", "space_group": "C222_1", "property": "surface energy and band edges", "of": {"face": "(1 1 0)", "termination": "H, with H at 0.20 Å and NH3 at 0.62 Å beneath it as cut"}, "method": {"name": "r²SCAN+rVV10 on a slab, with HSE06 for the band edges that are marked so", "program": "dft", "known_error": "In our tests on ten faces, ionisation energies were on average 0.4 eV off in HSE06 and 0.8 in r²SCAN, and up to 1.1 and 1.7 too low (MgO), and seven faces' affinities 0.3 and 0.4 eV off on average, and up to 0.9 and 1.2; the surface energy is untested."}, "notes": ["The band edges are the crystal's own, and leave out the face's states in the gap.", "Layers, chains or molecules can stay where the learned potential left them, with forces under the limit, so the outer atoms' moves are unsure.", "The cut isn't flat, but goes round some atoms.", "The slab is bare and stoichiometric. A learned potential (PET-OMat) chose its cut and starting positions, from which r²SCAN+rVV10 relaxed it, with its middle held. A reconstruction may have been missed.", "The remaining notes are on the crystal's structure and ground state.", "The gap in r²SCAN+rVV10 is typically 20 to 30% too narrow, by our tests."], "caution": "Some of these results are doubtful; see the notes after them.", "structure": {"cell": {"a": 6.699, "b": 9.759, "c": 6.514}, "sites": [["K", "4b", 0, 0.0619, 0.25], ["N", "4a", 0.6783, 0, 0], ["N", "8c", 0.2307, 0.1799, 0.912], ["H", "8c", 0.0818, 0.4968, 0.8783], ["H", "8c", 0.1314, 0.3426, 0.4695], ["H", "8c", 0.2072, 0.2829, 0.9378], ["H", "8c", 0.2438, 0.1649, 0.7574]], "relaxed_in": "r²SCAN+rVV10", "starting_structure": "a calculated one from the Materials Project", "slab": {"atoms": 72, "thickness_A": 16.6, "surface_cell": {"a": 5.92, "b": 6.51, "gamma": 90.0}}}, "values": {"surface_energy_J_per_m2": 0.2, "ionisation_energy_eV": 4.09, "electron_affinity_eV": 1.09, "ionisation_energy_hse06_eV": 4.68, "electron_affinity_hse06_eV": 0.67, "gap_at_face_eV": 2.88, "filled_surface_states_above_valence_top_eV": 0.12, "tensile_surface_stress_averaged_over_directions_N_per_m": 0.3, "outer_atoms_move_out_from_slab_middle_A": {"H": 0.2}}, "ground_state": {"method": "r²SCAN+rVV10", "program": "dft", "energy_above_hull_meV_per_atom": 0, "magnetic_order": "none"}, "notes_on_the_results": {"notes": ["Relaxing moves H atoms by up to 1.4 Å, so the values are of a face that has rearranged, and may no longer end as it was cut.", "The cut breaks only long contacts and hydrogen bonds, 5.2 K–N (3.27 Å) and 5.2 H···N (2.17 Å) per nm², for the two new faces together."]}, "run_times": {"this_property": ["The learned potential PET-OMat, first guess at the structure, which DFT may not use (24 atoms): 16 s on 4 vCPUs (Intel Xeon).", "The learned potential PET-OMat, screening and relaxations of candidate slabs, 4 runs: from 4.2 min (at most 128 atoms, 1 face) to 11 min (at most 128 atoms, 12 faces) on 16 vCPUs (AMD EPYC), summing to 27 min.", "r²SCAN+rVV10 relaxation in a fixed cell, 8 runs (cell with vacuum): from 14 s (72 atoms, 9 k-points, 6 steps) to 83 s (96 atoms, 6 k-points, 12 steps) on 16 vCPUs, summing to 5.2 min.", "r²SCAN+rVV10 single point, 12 runs (cell with vacuum): from 8 s (48 atoms, 6 k-points) to 50 s (144 atoms, 12 k-points) on 16 vCPUs, summing to 3.7 min.", "r²SCAN+rVV10 single point, 3 runs (24 atoms): from 17 s (80 k-points) to 19 s (96 k-points) on 4 vCPUs (Intel Xeon), summing to 55 s.", "r²SCAN+rVV10 single point with band energies, 4 runs (cell with vacuum): from 46 s (120 atoms, 12 k-points, bands at 16 k-points) to 64 s (144 atoms, 12 k-points, bands at 14 k-points) on 16 vCPUs (Intel Xeon), summing to 3.7 min.", "r²SCAN+rVV10 single point with band energies, 2 runs (24 atoms, bands at 1 k-point): 13 s (36 k-points) and 13 s (48 k-points) on 4 vCPUs (Intel Xeon).", "HSE06 single point with band energies (24 atoms, 36 k-points, bands at 1 k-point): 18 s on 16 vCPUs (Intel Xeon).", "HSE06 single point, 4 runs (cell with vacuum): from 17 s (48 atoms, 6 k-points) to 94 s (96 atoms, 4 k-points) on 16 vCPUs, summing to 3.3 min.", "Together these used 12 vCPU-hours.", "These runs were for 4 cuts of its faces together."]}}